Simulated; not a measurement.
{"step": "NH3* → NH2* + H*", "covered_by": "NH*, 8 in the cell, or 7.9 a nm²", "face": "Rh(111)", "about": "Part of a network of reactions for the thermal atomic layer deposition of Rh on itself. The slab was cut from the crystal at rev-vdW-DF2's lattice (a = 3.811 Å), and is 6.6 Å thick, with its lowest 50% of atoms held. In rev-vdW-DF2's tests of this slab with Cl, CO and an adatom, a finer k-mesh than the energies' moved an energy of adsorption by up to 0.01 eV (0.6%), a wider cell (where the site was the same) by 0.04 eV (2.1%), and more held layers by 0.06 eV (3.0%), where the percentages are of those energies' mean size. The clean slab has no moment in rev-vdW-DF2, but r²SCAN+rVV10 has a magnetic state that is 3 meV an atom lower, which isn't used.", "method": "Plane-wave PAW DFT in our DFT code. rev-vdW-DF2 made the structures and vibrations, from starts that learned potentials proposed, and r²SCAN+rVV10, optB88-vdW and RPBE are single points on those structures. optB88-vdW is close kin to rev-vdW-DF2, so their agreement shows little. RPBE has no dispersion, so it binds large fragments too weakly, to the slab and to each other. A star marks what is adsorbed. Energies are electronic, with no zero-point energy unless they say so. PET-MAD ran with D3 dispersion. The slab is Rh64, with its lowest 32 atoms held, in a cell of 1.01 nm² by 22.5 Å, with a dipole correction. Its k-mesh is 2×2 shifted for structures and 3×3 shifted for energies, which are extrapolated from a Gaussian smearing of 0.2 eV. Each energy had a search for lower electronic states. rev-vdW-DF2's also tested for a magnet, and the other methods have spin only where it found one. In a bond or a structure the slab's atoms are marked (s) and the layer's (l), and z is from the slab's highest atom under the layer alone. Atoms count as bonded within 1.22 times the sum of their covalent radii plus 0.1 Å, and hollows of different stacking aren't told apart. Wavenumbers are with the slab held still, so by the reduced mass the stretch of a bond to one of its atoms is too low, by up to about half where that atom is much the lighter. The layer is held still too, so the stretch of a heavy atom's bond to one of its light atoms can be several times too low. The layer's copies are spectators, and whatever the equation names is added to them. Every structure has that same count, which stay whole on the slab but are arranged anew, and its energy is taken against the layer alone, as its own search arranged it, which needn't be the lowest way. What is added can squeeze the spectators into the rest of a small cell, which can cost more than on a wide face at this coverage. Only a metal atom that is added, bare or in a complex, may bond to spectators, and not if one of its ligands is their like. Any other bond to one counts as another species, and so as another step. Whether such a layer would form, or last at a process's temperature, isn't tested here. Each reactant and product is at its lowest found, in a cell of its own with the whole layer.", "the_layer_alone_in_rev-vdW-DF2": {"copies_by_their_bonds": {"N to 3 Rh": 8}}, "search": "The learned potential PET-MAD began 18 scans and 40 guesses with the bonds half made, tried tops in 64 further arrangements of the spectators, and refined the lowest. DFT tried 3 of its lowest paths, and a lower one may exist. Moves between sites, of the spectators too, are taken to be faster than the step.", "known_errors": ["Against 15 barriers of small molecules on Ru, Rh, Ir and NiAl, derived from measurements (three are those of functionals that match molecular beams, one of them RPBE), the mean absolute error was 0.41 eV (46% of the mean size) in rev-vdW-DF2, 0.50 (55%) in r²SCAN+rVV10, 0.35 (39%) in optB88-vdW and 0.16 (18%) in RPBE. On average rev-vdW-DF2 put the 7 from the gas 0.56 eV (77%) too low, the 5 splittings on the surface 0.29 eV (31%) too low and the 3 recombinations 0.28 eV (22%) too high. In rev-vdW-DF2, 29 differences between them of over 0.2 eV (0.87 on average) were 58% off, and 86% had the right sign. So rev-vdW-DF2 missed our pass mark (0.2 eV and 25%, with differences under 50% off and 85% right in sign). RPBE met it. Trends between faces are barely tested. No measured case had a halogen, a precursor or a large ligand, or was on Mo or a silicide.", "That check is of clean faces. Among spectators only two values were checked, water's binding among O on Ru and CO's barrier to burning among O on Rh (with 0.44 of a layer, against the measured 0.5), and the mean absolute error was 0.18 eV (20% of the mean size) in rev-vdW-DF2, 0.33 (37%) in r²SCAN+rVV10, 0.18 (21%) in optB88-vdW and 0.27 (30%) in RPBE. These are too few for a pass.", "A lower arrangement may exist. A fragment that is no step's reactant has seldom had such a start.", "Of 161 random states and tops on covered faces, a search twice as long from another seed found one lower by over 0.1 eV for 29 (18%), by 1.12 eV at most, and only a higher one for 25. It found one for 1 of the 2 that had none.", "In 14 random cases with no spin in the narrower cells, VASP's r²SCAN+rVV10 gave the saddles' heights over their two ends within 0.008 eV of this program's on average (1.0% of their mean size), and 0.04 eV at worst."], "outcome": "The top is a saddle that was converged on DFT's forces, with a negative curvature along its mode. DFT relaxations from its two sides gave the structures before and after it. Those could stop at 0.05 eV/Å, so either may be a shelf and no true minimum.", "top_above_the_reactants_eV": {"covered": {"rev-vdW-DF2": 1.23, "r²SCAN+rVV10": 1.15, "optB88-vdW": 1.34, "RPBE": 1.79, "range": "0.64 eV, 46% of their mean size (0.19 eV without RPBE)"}, "clean": {"rev-vdW-DF2": 1.37, "r²SCAN+rVV10": 1.38, "optB88-vdW": 1.42, "RPBE": 1.52}}, "top_above_the_free_molecule_eV": {"covered": {"rev-vdW-DF2": 0.91, "r²SCAN+rVV10": 0.78, "optB88-vdW": 0.98, "RPBE": 1.76, "range": "0.98 eV, 88% of their mean size (0.20 eV without RPBE)", "signs": "agree"}, "clean": {"rev-vdW-DF2": 0.23, "r²SCAN+rVV10": 0.12, "optB88-vdW": 0.29, "RPBE": 0.93}}, "top_above_the_products_eV": {"covered": {"rev-vdW-DF2": 0.45, "r²SCAN+rVV10": 0.58, "optB88-vdW": 0.41, "RPBE": 0.27, "range": "0.31 eV, 73% of their mean size (0.17 eV without RPBE)"}, "clean": {"rev-vdW-DF2": 1.23, "r²SCAN+rVV10": 1.33, "optB88-vdW": 1.24, "RPBE": 1.22}}, "reaction_energy_eV": {"covered": {"rev-vdW-DF2": 0.78, "r²SCAN+rVV10": 0.57, "optB88-vdW": 0.93, "RPBE": 1.52, "range": "0.95 eV, 100% of their mean size (0.36 eV without RPBE)", "signs": "agree"}, "clean": {"rev-vdW-DF2": 0.13, "r²SCAN+rVV10": 0.05, "optB88-vdW": 0.19, "RPBE": 0.29}}, "rise_of_the_top_from_the_clean_face_eV": {"rev-vdW-DF2": 0.68, "r²SCAN+rVV10": 0.66, "optB88-vdW": 0.68, "RPBE": 0.83, "range": "0.17 eV, 24% of their mean size (0.02 eV without RPBE)", "signs": "agree"}, "rates": {"about": "By transition-state theory, at kT/h over the highest in free energy of the top and the two sides, with no tunnelling, diffusion or count of equivalent paths. Where two fragments meet, a constant is per site, and is to be multiplied by both coverages. The adsorbate's atoms vibrate harmonically on a rigid slab, with imaginary modes and those under 50 cm⁻¹ raised to that, which understates the entropy of what is loosely bound. They leave out the layer's own vibrations and the entropy of its arrangements.", "°C": [200, 300, 400], "forward": {"rev-vdW-DF2_zero_point_change_to_the_top_eV": -0.2, "rev-vdW-DF2_prefactor_over_the_top_at_300_°C_per_s": "1.1e+11", "log10_rate_constant_per_s": {"rev-vdW-DF2": [0.0, 1.9, 3.3], "r²SCAN+rVV10": [0.9, 2.6, 3.9], "optB88-vdW": [-1.1, 1.0, 2.5], "RPBE": [-5.9, -3.0, -0.9], "range": [6.8, 5.6, 4.8], "range_without_RPBE": [2.0, 1.6, 1.4]}}, "backward": {"rev-vdW-DF2_zero_point_change_to_the_top_eV": -0.11, "rev-vdW-DF2_prefactor_over_the_top_at_300_°C_per_s": "3.3e+13", "log10_rate_constant_per_s": {"rev-vdW-DF2": [9.8, 10.5, 11.1], "r²SCAN+rVV10": [8.4, 9.4, 10.1], "optB88-vdW": [10.2, 10.9, 11.4], "RPBE": [11.7, 12.2, 12.5], "range": [3.3, 2.8, 2.4], "range_without_RPBE": [1.8, 1.5, 1.3]}}, "from_the_gas": {"about": "Of an ideal gas that is trapped at every collision, and then either leaves or takes this step, on 15 sites a nm². It assumes a free way to where the path begins, which may be a ready hole in the layer, so the real chance may be orders of magnitude lower.", "collisions_per_site_and_s_at_10_Pa": [20000.0, 18000.0, 16000.0], "log10_chance_per_collision_if_the_way_in_is_free": {"rev-vdW-DF2": [-11.2, -9.7, -8.6], "r²SCAN+rVV10": [-9.8, -8.5, -7.6], "optB88-vdW": [-11.9, -10.3, -9.1], "RPBE": [-20.3, -17.2, -14.9], "range": [10.5, 8.7, 7.3], "range_without_RPBE": [2.1, 1.8, 1.5]}}}, "in_rev-vdW-DF2": {"apart": {"NH3*": "it lies clear of the slab", "H*": "H to 3 Rh", "NH2*": "N to 2 Rh"}, "along_the_path": {"before": {"eV_against_the_top_on_the_structures_mesh": -1.2, "parting_N1–H2_Å": 1.02, "bonded": "N to 1 Rh"}, "top": {"eV_against_the_top_on_the_structures_mesh": 0.0, "parting_N1–H2_Å": 1.63, "bonded": "N to 1 Rh; H to 1 Rh"}, "after": {"eV_against_the_top_on_the_structures_mesh": -0.2, "parting_N1–H2_Å": 2.25, "bonded": "N to 1 Rh; H to 2 Rh"}}, "at_the_top": {"bonds_to_the_slab_Å": {"N1–Rh(s)": [2.08], "H2–Rh(s)": [1.74]}, "own_bonds_Å": {"N1–H3": 1.02, "N1–H4": 1.02}, "bader_charge_e": -0.22, "bader_charges_e": {"N1": -0.99, "H2": 0.12, "H3": 0.32, "H4": 0.32}, "work_function_eV": {"the_layer_alone": 2.96, "with_it": 3.05}, "wavenumbers_cm-1": "757i 174 218 332 377 551 572 723 1010 1434 3313 3438", "to_the_nearest_spectators_Å": ["H2–N(l) 2.51", "H3–N(l) 2.64", "H2–N(l) 2.71"], "structure_Å": "N1 0.00 0.00 1.95; H2 1.14 -0.86 1.16; H3 0.07 0.95 2.31; H4 -0.84 -0.45 2.32; Rh(s) -0.17 0.07 -0.12; Rh(s) 1.29 -2.17 0.03; N(l) -0.14 -3.01 1.10; N(l) -0.14 3.32 1.15; N(l) 2.66 -3.10 1.14"}}, "notes": ["NH3* is bound differently on the clean face (N to 1 Rh), so the two faces' values are of unlike states."], "run_times": ["a search for a fragment's layers with the learned potential PET-MAD (104 atoms): 1,187 s on 16 vCPUs (AMD EPYC).", "anneals by molecular dynamics, and relaxations with a learned potential, and not DFT (80 atoms): 91 s on one shared H100.", "relaxations with a learned potential, and not DFT (80 atoms): 1 s on one shared H100.", "rev-vdW-DF2 relaxation of a slab in our DFT code, 5 runs (80 atoms): 41 to 82 s each on 16 vCPUs (AMD EPYC, Intel Xeon).", "rev-vdW-DF2 single point on a slab in our DFT code, with a search for lower electronic states, 3 runs (80 to 84 atoms): 20 to 227 s each on 16 vCPUs (AMD EPYC).", "a search for a fragment's poses with the learned potential PET-MAD (68 atoms): 59 s on 16 vCPUs (AMD EPYC).", "a search for a step's saddles with the learned potential PET-MAD, 2 runs (68 to 84 atoms): 878 to 921 s each on 16 vCPUs (AMD EPYC).", "a search for a fragment's poses among spectators with the learned potential PET-MAD (84 atoms): 182 s on 16 vCPUs (AMD EPYC).", "rev-vdW-DF2 search for a saddle and its ends in our DFT code, with the learned potential PET-MAD choosing the steps (84 atoms): 515 s on 16 vCPUs (AMD EPYC).", "r²SCAN+rVV10 single point on a slab in our DFT code, with a search for lower electronic states, 2 runs (80 to 84 atoms): 98 to 130 s each on 16 vCPUs (AMD EPYC).", "optB88-vdW single point on a slab in our DFT code, with a search for lower electronic states, 2 runs (80 to 84 atoms): 51 to 61 s each on 16 vCPUs (AMD EPYC).", "RPBE single point on a slab in our DFT code, with a search for lower electronic states, 2 runs (80 to 84 atoms): 30 to 39 s each on 16 vCPUs (AMD EPYC).", "rev-vdW-DF2 force constants of an adsorbate by finite differences in our DFT code (84 atoms): 259 s on 16 vCPUs (AMD EPYC)."]}